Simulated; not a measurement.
{"formula": "CrGeON", "space_group": "Pmc2_1", "property": "dielectric response", "method": {"name": "r²SCAN finite displacements for the vibrations and the Born charges, by forces and Berry phases, and HSE06 perturbation theory for the electronic permittivity, at 0 K, in its magnetic order", "program": "dft", "known_error": "In our tests of this method on magnetic insulators in which HSE06 gave a value, most of them with a U, the electronic permittivity was typically 5% from the measured one (12 crystals, whose mean errors reached 10%), and the static one typically 7% (15, many measured at room temperature, whose mean errors reached 21%)."}, "notes": ["The indices and the reflectance, at normal incidence, hold well below the gap and above the vibrations, and the polarisability is by Clausius and Mossotti's relation. A single permittivity is a mean over directions, and the single index and the reflectance follow from the mean electronic permittivity. The principal indices are listed lowest first, and the birefringence is their spread.", "Tensors have x along a and y in the plane of a and b, and a Born tensor is that of the atom at its site's listed position, with a row for each direction of the field.", "The listed frequencies are harmonic, at Γ and transverse, with each degenerate set given once. Stability away from Γ wasn't calculated.", "The static permittivity is for a cell that keeps its shape, so it leaves out any part from a piezoelectric strain.", "The remaining notes are on the crystal's structure and ground state.", "r²SCAN can choose the wrong magnetic order, or give one to a crystal that really has none."], "caution": "Some of these results are doubtful; see the notes after them.", "values": {"static_permittivity": 13.0, "electronic_permittivity": 9.37, "ionic_permittivity": 3.66, "refractive_index": 3.06, "principal_refractive_indices": [2.185, 3.083, 3.718], "birefringence": 1.533, "reflectance_below_the_gap": 0.258, "electronic_polarisability_Å3_per_formula_unit": 9.54, "static_permittivity_tensor": [[19.0, 0, 0], [0, 7.88, 0], [0, 0, 12.2]], "electronic_permittivity_tensor": [[13.8, 0, 0], [0, 4.77, 0], [0, 0, 9.5]], "born_charges_e": [{"site": "Cr", "mean": 0.78, "tensor": [[-0.03, 0, 0], [0, 1.24, 0.5], [0, 1.0, 1.13]]}, {"site": "Ge", "mean": 3.71, "tensor": [[3.82, 0, 0], [0, 4.05, 0.41], [0, -0.11, 3.27]]}, {"site": "O", "mean": -2.33, "tensor": [[-1.5, 0, 0], [0, -2.82, -1.17], [0, -0.66, -2.67]]}, {"site": "N", "mean": -2.16, "tensor": [[-2.3, 0, 0], [0, -2.47, -0.29], [0, -0.48, -1.72]]}], "infrared_active_frequencies_cm-1": [79, 148, 170, 204, 207, 243, 260, 320, 443, 468, 476, 531, 682, 739, 748, 789, 863], "permittivity_that_each_adds": [0.01, 0.0, 0.06, 1.43, 0.03, 0.05, 0.11, 0.01, 0.04, 0.54, 0.02, 0.23, 0.48, 0.29, 0.08, 0.15, 0.11], "other_optical_frequencies_cm-1": [78, 118, 161, 721], "highest_polar_longitudinal_frequency_cm-1": 918}, "structure": {"cell": {"a": 3.028, "b": 7.076, "c": 5.067}, "sites": [["Cr", "2a", 0, 0.0302, 0], ["Ge", "2b", 0.5, 0.3608, 0.3675], ["O", "2b", 0.5, 0.416, 0.7098], ["N", "2a", 0, 0.2245, 0.2941]], "relaxed_in": "r²SCAN", "starting_structure": "a calculated one from the Open Quantum Materials Database"}, "ground_state": {"method": "r²SCAN", "program": "dft", "energy_above_hull_meV_per_atom": 569, "magnetic_order": "antiferromagnetic"}, "notes_on_the_results": {"notes": ["Those differ slightly, which adds to the error of any difference between the runs, and can by itself fail a check.", "Perturbation theory here doesn't take r²SCAN with spin, so the electronic permittivity is HSE06's, on the same structure. The field's k-mesh was a little too coarse. So HSE06's response is corrected by half of the change that PBEsol+U shows from that mesh to a converged one, since HSE06's electronic permittivity changed by about that share in our tests. Uncorrected, the mean electronic permittivity is 9.29.", "Of the 3.66 that the ions add to the mean permittivity, 1.43 comes from the vibration at 204 cm⁻¹ (kinetic energy 80% O and 18% Ge), 0.54 from that at 468 cm⁻¹ (44% N, 34% O and 16% Ge) and 0.48 from that at 682 cm⁻¹ (81% N). The polar vibrations' mean frequency, weighted by what each adds and taken over inverse squares, is 287 cm⁻¹. That leaves out those under 204 cm⁻¹, which together add only 0.07.", "The lowest optical vibration's kinetic energy is 98% Cr, and the highest one's 87% O.", "Where the gap without exact exchange is narrow or closed, as it is here, HSE06's electronic permittivity can be far off.", "Whether it has a gap depends on its magnetic state, since it is a metal in at least one other that was tried.", "For comparison, the crystal was relaxed again and calculated wholly in PBEsol, with a U of 2.8 eV on Cr. Its volume there is 3.5% larger. Its gap on the k-mesh is then 1.29 eV. That gives a mean electronic permittivity of 8.01 and a static one of 11.6, with the lowest vibration at 67 cm⁻¹. That relaxation, and any run in PBEsol with phonons or Berry phases, count in this record's times, but not in its values.", "The remaining notes are on the crystal's structure and ground state.", "The crystal's relaxation moved far from the starting structure.", "Without a U, the gap in r²SCAN of a compound with moments on an open d shell can be several times too narrow."]}, "run_times": {"this_property": ["r²SCAN finite-difference Γ-point phonons with their ground state (16 atoms, 120 k-points, spin-polarised): 6.7 min on 16 vCPUs (Intel Xeon).", "r²SCAN single point with Berry-phase polarisation, 17 runs (16 atoms, 288 k-points, spin-polarised): 27 s to 2.8 min each on 16 vCPUs, summing to 22 min.", "HSE06 single point (16 atoms, 54 k-points, spin-polarised): 27 s on 16 vCPUs (AMD EPYC).", "HSE06 DFPT permittivity and Born charges with their ground state (16 atoms, 54 k-points, spin-polarised): 46 min on 32 vCPUs (Intel Xeon).", "PBEsol+U single point, 8 runs (16 atoms, spin-polarised): from 12 s (24 k-points, light settings) to 50 s (180 k-points) on 4 vCPUs (Intel Xeon), summing to 3.2 min.", "PBEsol+U search for the lowest filling of the orbitals, 2 runs (16 atoms, 12 k-points, spin-polarised, light settings): 17 to 18 s each on 4 vCPUs (Intel Xeon).", "PBEsol+U single point with band energies, 10 runs (16 atoms, 180 k-points, spin-polarised): from 16 s (bands at 15 k-points) to 36 s (bands at 74 k-points) on 16 vCPUs (Intel Xeon), summing to 3.7 min.", "PBEsol+U single point with band energies (16 atoms, 180 k-points, bands at 15 k-points, spin-polarised): 68 s on 4 vCPUs (Intel Xeon).", "PBEsol+U DFPT permittivity and Born charges with their ground state (16 atoms, 54 k-points, spin-polarised): 3.0 min on 16 vCPUs (Intel Xeon).", "PBEsol+U DFPT permittivity and Born charges with their ground state (16 atoms, 72 k-points, further k-points of its own for the field's response, spin-polarised): 48 s on 16 vCPUs (Intel Xeon).", "PBEsol+U relaxation (16 atoms, 48 k-points, spin-polarised, 9 steps): 57 s on 4 vCPUs (Intel Xeon).", "PBEsol+U DFPT Γ-point phonons, permittivity and Born charges with their ground state (16 atoms, 72 k-points, further k-points of its own for the field's response, spin-polarised): 1.7 min on 16 vCPUs (Intel Xeon).", "Together these used 35 vCPU-hours."]}}